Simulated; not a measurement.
{"formula": "MgAl2O4", "space_group": "Fd-3m", "property": "the elastic constants, and the bulk, shear and Young's moduli, in HSE06+D3", "method": {"name": "small strains in HSE06, starting from the crystal as relaxed in HSE06+D3", "program": "dft", "run_in": "HSE06+D3", "as_run": ["The DFT code strained the relaxed crystal in HSE06+D3. Its stresses are corrected for a coarse k-mesh by runs of r²SCAN+rVV10."], "in_general": "The crystal is relaxed in HSE06, with D3 dispersion if its ground state is in HSE06+D3 or has layers, chains or molecules, and strained slightly along each independent direction, in its magnetic order. Each cell's atoms are relaxed on a coarse k-mesh, and r²SCAN's change of stress on a fine one corrects for that, except in magnetic, correlated or nearly gapless insulators. The moduli are Hill's means at 0 K. The DFT code relaxes the crystal and each strained cell's atoms, and gives the stresses. Our own scripts combine them and fit the constants."}, "notes": ["The DFT code strained the relaxed crystal in HSE06+D3. Its stresses are corrected for a coarse k-mesh by runs of r²SCAN+rVV10."], "structure": {"origin_choice": 2, "cell": {"a": 8.015}, "sites": [["Mg", "8a", 0.125, 0.125, 0.125], ["Al", "16d", 0.5, 0.5, 0.5], ["O", "32e", 0.2634, 0.2634, 0.2634]], "relaxed_in": "HSE06+D3", "starting_structure": "a measured one from the Crystallography Open Database"}, "values": {"bulk_modulus_in_HSE06+D3_in_GPa": 212, "shear_modulus_in_HSE06+D3_in_GPa": 108, "Young's_modulus_in_HSE06+D3_in_GPa": 277}, "notes_on_the_results": {"notes": ["Elastic constants in GPa (atoms relaxed under strains of about 1%): C₁₁ = 293, C₁₂ = 171, C₄₄ = 158.", "A polycrystal, by Hill's mean: bulk modulus 212 GPa, shear modulus 108 GPa, Young's modulus 277 GPa, Poisson's ratio 0.28.", "Held at the hybrid's lattice and not its own, and with its atoms relaxed, r²SCAN+rVV10 gives a bulk modulus of 221 GPa and a shear modulus of 108 GPa."]}, "run_times": {"this_calculation": ["r²SCAN+rVV10 relaxation in a fixed cell for the elastic constants (14 atoms, 5×5×5 k-mesh, 3 steps): 13 s on 4 vCPUs (Intel Xeon).", "r²SCAN+rVV10 relaxation in a fixed cell for the elastic constants, 2 runs (14 atoms, 5×5×5 k-mesh, 5 steps): 12 to 15 s each on 16 vCPUs (Intel Xeon).", "HSE06+D3 relaxation in a fixed cell for the elastic constants, 2 runs (14 atoms, 3×3×3 k-mesh, 3 steps): 18 s each on 16 vCPUs (Intel Xeon).", "r²SCAN+rVV10 single point for the elastic constants, 4 runs (14 atoms): from 11 s (3×3×3 k-mesh) to 16 s (5×5×5 k-mesh) on 4 vCPUs (Intel Xeon), summing to 53 s.", "Together these used 21 vCPU-minutes."]}}